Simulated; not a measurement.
{"formula": "LaPdBi", "space_group": "F-43m", "property": "relaxed structure and ground state", "method": {"name": "r²SCAN+rVV10", "program": "dft", "spin_orbit_shift_from": {"band gap": "r²SCAN+rVV10+SOC", "formation energy": "r²SCAN+rVV10+SOC"}, "in_general": "The crystal is relaxed with density functional theory in a plane-wave PAW code, using r²SCAN+rVV10, with spin. That is r²SCAN, a meta-GGA functional, with the nonlocal rVV10 term for dispersion forces. DFT starts from a learned potential's guess (PET-MAD or PET-OMat) where that lies near the starting structure, and from the starting structure too where the guess goes far. A few collinear magnetic orders are tried wherever a moment survives, and the relaxation keeps the starting symmetry unless such an order lowers it. All this is at 0 K, for perfectly ordered crystals, without zero-point energy, spin–orbit coupling or a Hubbard U."}, "values": {"volume_Å3_per_atom": 27.24, "density_g_per_cm3": 9.23, "formation_energy_eV_per_atom": -1.094, "cohesive_energy_eV_per_atom": 4.83, "band_gap_eV": 0.35, "least_direct_gap_eV": 0.71, "formation_energy_with_spin_orbit_eV_per_atom": -1.068, "band_gap_with_spin_orbit_eV": 0.16, "magnetic_order": "none"}, "structure": {"cell": {"a": 6.888}, "sites": [["La", "4a", 0, 0, 0], ["Pd", "4c", 0.25, 0.25, 0.25], ["Bi", "4b", 0.5, 0.5, 0.5]], "relaxed_in": "r²SCAN+rVV10", "starting_structure": "a calculated one from the Materials Project", "before_relaxation": {"space_group": "F-43m", "cell": {"a": 6.925}, "sites": [["La", "4a", 0, 0, 0], ["Pd", "4c", 0.25, 0.25, 0.25], ["Bi", "4b", 0.5, 0.5, 0.5]]}}, "notes_on_the_results": {"notes": ["Relaxed LaPdBi: space group F-43m, 3 atoms in the primitive cell, 27.24 Å³ per atom, 9.23 g/cm³", "Neighbours: La has 4 Pd at 2.98 Å and 6 Bi at 3.44 Å. Pd has 4 La at 2.98 Å and 4 Bi at 2.98 Å. Bi has 4 Pd at 2.98 Å and 6 La at 3.44 Å.", "Formation energy: −1.094 eV per atom, from double hcp La (space group P6_3/mmc), fcc Pd (space group Fm-3m, ferromagnetic in r²SCAN+rVV10, unlike the real metal; the moments lower it by about 10 meV per atom) and rhombohedral Bi (space group R-3m).", "Magnetism: no moments survive from a start with parallel spins.", "Band gap (r²SCAN+rVV10): 0.35 eV, indirect, from Γ to a point near k = (0.75, 0, 0). The least direct gap is 0.71 eV, at Γ. Here k is in the reciprocal axes of the conventional cell.", "Band gap in r²SCAN+rVV10, with spin–orbit coupling: 0.16 eV, against 0.35 eV without it. With it the least direct gap is 0.54 eV. The gaps alone don't show whether the coupling has inverted the bands.", "In r²SCAN+rVV10 the coupling raises the formation energy by 0.026 eV per atom, to −1.068."]}, "run_times": {"this_calculation": ["r²SCAN+rVV10 single point, 5 runs (3 atoms): from 4 s (5×5×5 k-mesh, light settings) to 8 s (5×5×5 k-mesh, spin-polarised) on 4 vCPUs (AMD EPYC), summing to 27 s.", "r²SCAN+rVV10 relaxation (3 atoms, 6×6×6 k-mesh, 3 steps): 7 s on 4 vCPUs (AMD EPYC).", "r²SCAN+rVV10 single point with band energies, 2 runs (3 atoms, 7×7×7 k-mesh): 6 s (bands at 8 k-points) and 8 s (bands at 69 k-points) on 4 vCPUs (AMD EPYC).", "r²SCAN+rVV10+SOC single point with band energies (3 atoms, 5×5×5 k-mesh, bands at 8 k-points): 7 s on 4 vCPUs (AMD EPYC).", "r²SCAN+rVV10+SOC single point with band energies (3 atoms, 5×5×5 k-mesh, with a search for the band edges over many further k-points): 9 s on 16 vCPUs (AMD EPYC).", "Together these used 6.1 vCPU-minutes."]}}